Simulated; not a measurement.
{"material": "La₄Rh₃ on InAs(001)", "family": "metallic compounds on III–V and II–VI semiconductors", "design": {"semiconductor": "InAs", "face": "(001)", "contact": "La4Rh3"}, "name": "La₄Rh₃ on InAs(001)", "semiconductor": "InAs", "semiconductor_face": "(001)", "contact": "La4Rh3", "contact_structure": "relaxed from COD 1541074", "contact_space_group": "I-43d", "spin": "none, so any magnetic order is left out", "terminating_element": null, "segregated_element": null, "method": "Periodic cells of alternating semiconductor and contact, each with two interfaces and its own orientation of the contact, which takes the strain. The learned potential PET-MAD chose each cell's endings and arrangement. Our DFT code then relaxed all but the semiconductor's middle in r²SCAN (PAW, 480 eV). That build's own runs of the bulk crystals set its energies and levels against tables of the crystals' lattices, energies of formation and HSE06 band edges. Those tables and the comparison with measurements were made beforehand, with older builds of our DFT code. The potential searched cell 1 twice, on slabs with 6 and with 12 Å of the contact, and the first structure was kept unless the second was over 0.02 J/m² lower by that potential. A barrier joins r²SCAN's Fermi level to the bulk's HSE06 band edges through the electrostatic potential in that middle, with spin–orbit coupling in the valence edge. It and the interface energy are means of the cell's two interfaces. The interface energy is against the bulk semiconductor and the strained contact, whose strain energy is the learned potential's, at the chemical potentials given, which are in the middle of any range that is left free, and against the pure element for any added atoms. That with no reservoir has each cell at the potentials that favour it least, of those that the two crystals allow. A relaxation has settled once its forces are under 0.12 eV/Å and the next step promises under 0.03 eV, or once they are under 0.35 eV/Å and two steps have gained under 0.03 eV.", "check_against_measurements": {"summary": "This method failed its comparison with measurements on such contacts. Against 47 published barriers of cleanly laid contacts on III–V crystals, nearly all pure metals and two on an antimony-covered face, it was 0.30 eV off (root mean square), and 0.19 eV too low on average. The difference between two contacts on one crystal was 0.22 eV off, which is worse than the 0.17 eV of predicting none, though the difference between two semiconductors under one metal did beat that. These compounds, the ordered alloys and interface energies are unchecked. So these values are this method's, and aren't known to be a real contact's.", "properties": {}}, "notes": ["arsenic's chemical potential is against its layers as r²SCAN relaxed them, which lie much further apart than in grey arsenic", "every interface is clean and at 0 K; the search lets the outer 3 to 4 Å of each crystal mix, which for a reactive metal can take up most or all of the contact, as that may be only 11 Å thick", "the search is short and can miss the lowest arrangement, and the barriers have no image lowering or band bending", "the k-mesh is shifted to leave out the zone's centre, so states at a band's very edge aren't sampled; a negative barrier means that the Fermi level lies in the band, and its size is rough", "VASP supplied the band edges' small steps from the k-mesh to the true extrema, and the spin–orbit shift"], "caution": "Some of these results are doubtful; see the notes after them.", "electron_barrier_eV": -0.8, "hole_barrier_eV": 1.05, "hse06_band_gap_eV": 0.25, "interface_energy_J_per_m2": -1.36, "interface_energy_with_no_reservoir_J_per_m2": -0.97, "values_are": "means over the cells", "cells_without_a_result": 0, "barrier_standard_error_eV": 0.1, "barrier_standard_error_is": "from the 0.14 eV by which such a contact's cells usually scatter", "chemical_potentials_against_the_elements_eV": {"In": -0.39, "As": -0.39, "La": -0.65, "Rh": -0.87}, "cells": [{"contact_face": "(110)", "contact_strains_percent": [1.9, -3.9], "area_angstrom2": 111.9, "formula": "As50In41La44Rh31", "electron_barrier_eV": -0.77, "hole_barrier_eV": 1.02, "interface_energy_J_per_m2": -1.37, "rough_electron_barriers_at_the_semiconductors_upper_and_lower_faces_from_the_field_in_its_middle_eV": [-0.63, -0.91], "depth_of_the_deepest_atom_whose_bonding_differs_from_the_bulks_angstrom": 4.5, "k_mesh": [4, 2, 1], "largest_force_eV_per_angstrom": 0.123, "relaxation_settled": true, "thickest_mixed_layer_angstrom": 4.4, "contact_atoms": 75, "contact_atoms_over_3.6_angstrom_from_the_semiconductors": 29, "structure_from_the_learned_potential": {"lattice_angstrom": [[8.638, -0.0, 0.0], [-0.0, 12.957, 0.0], [1.09, -0.447, 38.866]], "species": ["La", "La", "Rh", "La", "La", "Rh", "As", "La", "As", "As", "Rh", "As", "As", "Rh", "La", "Rh", "La", "Rh", "La", "As", "As", "Rh", "La", "La", "La", "La", "In", "In", "In", "In", "In", "In", "As", "As", "As", "As", "As", "As", "In", "In", "In", "In", "In", "In", "As", "As", "As", "As", "As", "As", "In", "In", "In", "In", "In", "In", "As", "As", "As", "As", "As", "As", "In", "In", "In", "In", "In", "In", "As", "As", "As", "As", "As", "As", "In", "In", "In", "In", "In", "In", "As", "As", "As", "As", "As", "As", "In", "In", "In", "In", "In", "In", "As", "As", "As", "As", "As", "As", "In", "In", "In", "In", "Rh", "La", "La", "La", "La", "La", "As", "As", "Rh", "In", "As", "La", "As", "Rh", "As", "As", "Rh", "Rh", "Rh", "La", "As", "La", "La", "La", "La", "La", "La", "La", "Rh", "Rh", "Rh", "Rh", "Rh", "Rh", "La", "La", "La", "La", "La", "La", "La", "La", "Rh", "Rh", "Rh", "Rh", "Rh", "Rh", "La", "La", "La", "La", "La", "La", "La", "La", "Rh", "Rh", "Rh", "Rh", "Rh", "Rh", "La", "La"], "cartesian_positions_angstrom": [[1.559, 9.814, -14.482], [8.256, 6.656, -14.685], [8.143, 3.814, -14.664], [4.07, 0.081, -14.054], [5.747, 3.718, -13.541], [5.023, 10.152, -13.711], [7.416, 9.38, -13.049], [2.152, 4.282, -13.072], [6.727, 0.794, -12.994], [2.106, 7.328, -12.526], [4.465, 6.124, -11.979], [2.14, 1.386, -12.286], [3.149, 10.762, -12.169], [8.426, 2.377, -12.096], [0.384, 12.046, -11.862], [0.447, 8.768, -11.296], [6.749, 6.924, -11.07], [3.667, 8.644, -11.06], [5.84, 10.936, -10.889], [0.12, 4.442, -10.694], [4.197, 4.049, -10.676], [3.348, 12.783, -10.655], [6.539, 2.134, -10.195], [2.187, 6.492, -9.58], [2.126, 2.189, -9.41], [2.303, 10.664, -9.15], [8.05, 8.84, -8.739], [8.066, 12.713, -8.575], [5.005, 8.57, -8.647], [4.877, 12.891, -8.382], [7.972, 4.427, -8.122], [5.1, 4.442, -8.19], [4.313, 2.172, -6.947], [4.296, 6.59, -6.942], [4.363, 10.68, -6.924], [-0.026, 2.046, -7.022], [0.032, 6.676, -6.986], [-0.007, 10.735, -6.896], [6.478, 10.797, -5.344], [6.478, 2.16, -5.344], [6.478, 6.478, -5.344], [2.16, 10.797, -5.344], [2.16, 2.16, -5.344], [2.16, 6.478, -5.344], [6.478, -0.0, -3.818], [6.478, 4.319, -3.818], [6.478, 8.638, -3.818], [2.16, -0.0, -3.818], [2.16, 4.319, -3.818], [2.16, 8.638, -3.818], [-0.0, 8.638, -2.29], [0.0, 0.0, -2.29], [-0.0, 4.319, -2.29], [4.319, 8.638, -2.29], [4.319, -0.0, -2.29], [4.319, 4.319, -2.29], [-0.0, 10.797, -0.764], [-0.0, 2.16, -0.764], [-0.0, 6.478, -0.764], [4.319, 10.797, -0.764], [4.319, 2.16, -0.764], [4.319, 6.478, -0.764], [2.16, 6.478, 0.764], [2.16, 10.797, 0.764], [2.16, 2.16, 0.764], [6.478, 6.478, 0.764], [6.478, 10.797, 0.764], [6.478, 2.16, 0.764], [2.16, 8.638, 2.29], [2.16, -0.0, 2.29], [2.16, 4.319, 2.29], [6.478, 8.638, 2.29], [6.478, -0.0, 2.29], [6.478, 4.319, 2.29], [4.319, 4.319, 3.818], [4.319, 8.638, 3.818], [4.319, -0.0, 3.818], [-0.0, 4.319, 3.818], [-0.0, 8.638, 3.818], [0.0, -0.0, 3.818], [4.319, 6.478, 5.344], [4.319, 10.797, 5.344], [4.319, 2.16, 5.344], [-0.0, 6.478, 5.344], [-0.0, 10.797, 5.344], [0.0, 2.16, 5.344], [6.51, 2.285, 6.828], [6.474, 6.441, 6.871], [6.461, 10.739, 6.784], [2.133, 2.141, 6.899], [2.168, 6.423, 6.857], [2.178, 10.843, 6.894], [6.582, 12.965, 8.27], [6.123, 8.627, 8.424], [2.345, 8.635, 8.403], [1.841, 4.294, 8.501], [6.78, 4.346, 8.581], [2.244, 12.972, 8.648], [4.289, 3.944, 9.347], [4.612, 1.116, 9.687], [8.583, 9.046, 9.607], [8.578, 11.99, 9.789], [4.058, 8.55, 10.201], [5.028, 11.018, 10.3], [1.97, 6.504, 10.621], [6.391, 6.601, 10.704], [2.206, 1.773, 11.574], [6.654, 2.686, 11.92], [4.164, 4.825, 11.995], [7.057, 12.59, 12.011], [4.61, 0.404, 12.422], [2.768, 9.322, 12.438], [5.462, 8.861, 12.473], [8.292, 9.936, 12.712], [8.614, 5.991, 12.828], [1.941, 4.404, 13.022], [2.499, 11.973, 13.141], [0.398, 2.679, 13.828], [6.323, 5.236, 13.433], [4.4, 3.037, 13.642], [1.338, 7.672, 14.15], [3.908, 6.793, 14.34], [5.625, 1.083, 14.638], [8.377, 0.016, 14.696], [5.098, 10.99, 14.732], [2.841, 1.375, 15.327], [7.269, 7.56, 15.304], [1.077, 4.887, 15.708], [1.979, 10.098, 15.86], [6.461, 3.712, 15.738], [7.783, 10.461, 15.633], [3.727, 4.473, 16.061], [4.763, 8.775, 16.765], [0.259, 2.113, 16.698], [3.466, 12.386, 17.463], [7.9, 6.07, 17.758], [1.897, 7.277, 17.755], [6.002, 0.525, 17.822], [0.89, 12.807, 18.439], [5.196, 6.226, 18.202], [3.103, 3.21, 18.433], [7.158, 9.744, 18.324], [3.846, 10.263, 19.146], [8.184, 3.466, 19.163], [1.183, 9.576, 19.028], [5.525, 2.65, 19.845], [1.663, 5.376, 19.843], [7.092, 12.246, 20.078], [1.114, 1.001, 20.957], [5.486, 7.977, 20.345], [8.112, 7.207, 20.704], [3.992, 0.45, 20.862], [2.924, 7.54, 21.345], [7.301, 1.477, 22.123], [0.738, 10.957, 21.624], [5.479, 4.763, 21.749], [6.04, 10.202, 22.149], [2.268, 3.658, 22.0], [3.484, 11.215, 22.388], [8.131, 4.586, 21.946], [-0.232, 8.83, 23.271], [4.917, 2.253, 23.132], [8.388, 11.248, 24.672], [3.375, 6.23, 23.806], [5.877, 7.23, 24.47], [1.661, 0.614, 23.938]]}, "structure_relaxed_in_r2scan": {"lattice_angstrom": [[8.638, 0.0, 0.0], [0.0, 12.957, 0.0], [1.088, -0.477, 39.142]], "species": ["La", "La", "Rh", "La", "La", "Rh", "As", "La", "As", "As", "Rh", "As", "As", "Rh", "La", "Rh", "La", "Rh", "La", "As", "As", "Rh", "La", "La", "La", "La", "In", "In", "In", "In", "In", "In", "As", "As", "As", "As", "As", "As", "In", "In", "In", "In", "In", "In", "As", "As", "As", "As", "As", "As", "In", "In", "In", "In", "In", "In", "As", "As", "As", "As", "As", "As", "In", "In", "In", "In", "In", "In", "As", "As", "As", "As", "As", "As", "In", "In", "In", "In", "In", "In", "As", "As", "As", "As", "As", "As", "In", "In", "In", "In", "In", "In", "As", "As", "As", "As", "As", "As", "In", "In", "In", "In", "Rh", "La", "La", "La", "La", "La", "As", "As", "Rh", "In", "As", "La", "As", "Rh", "As", "As", "Rh", "Rh", "Rh", "La", "As", "La", "La", "La", "La", "La", "La", "La", "Rh", "Rh", "Rh", "Rh", "Rh", "Rh", "La", "La", "La", "La", "La", "La", "La", "La", "Rh", "Rh", "Rh", "Rh", "Rh", "Rh", "La", "La", "La", "La", "La", "La", "La", "La", "Rh", "Rh", "Rh", "Rh", "Rh", "Rh", "La", "La"], "cartesian_positions_angstrom": [[1.57, 9.825, -14.536], [8.269, 6.725, -14.736], [8.056, 3.726, -14.716], [4.139, 0.102, -14.103], [5.689, 3.759, -13.616], [5.046, 10.278, -13.911], [7.42, 9.382, -13.116], [2.039, 4.292, -13.08], [6.794, 0.863, -13.056], [2.119, 7.396, -12.591], [4.279, 6.084, -12.144], [2.192, 1.37, -12.28], [3.213, 10.79, -12.252], [8.508, 2.416, -12.187], [0.385, 12.021, -11.91], [0.44, 8.761, -11.244], [6.706, 6.873, -11.039], [3.745, 8.653, -10.984], [5.865, 10.765, -10.88], [0.108, 4.44, -10.64], [4.26, 4.11, -10.678], [3.437, 12.764, -10.672], [6.538, 2.139, -10.251], [2.222, 6.524, -9.669], [2.154, 2.236, -9.439], [2.32, 10.742, -9.217], [8.067, 8.824, -8.739], [8.048, 12.731, -8.579], [5.008, 8.56, -8.599], [4.898, 12.895, -8.424], [7.97, 4.404, -8.08], [5.084, 4.4, -8.132], [4.312, 2.137, -6.904], [4.304, 6.585, -6.911], [4.357, 10.7, -6.908], [-0.022, 2.028, -6.969], [0.026, 6.676, -6.953], [-0.016, 10.737, -6.888], [6.478, 10.797, -5.344], [6.478, 2.16, -5.344], [6.478, 6.478, -5.344], [2.16, 10.797, -5.344], [2.16, 2.16, -5.344], [2.16, 6.478, -5.344], [6.478, 0.0, -3.818], [6.478, 4.319, -3.818], [6.478, 8.638, -3.818], [2.16, 0.0, -3.818], [2.16, 4.319, -3.818], [2.16, 8.638, -3.818], [0.0, 8.638, -2.29], [0.0, 0.0, -2.29], [0.0, 4.319, -2.29], [4.319, 8.638, -2.29], [4.319, 0.0, -2.29], [4.319, 4.319, -2.29], [0.0, 10.797, -0.764], [0.0, 2.16, -0.764], [0.0, 6.478, -0.764], [4.319, 10.797, -0.764], [4.319, 2.16, -0.764], [4.319, 6.478, -0.764], [2.16, 6.478, 0.764], [2.16, 10.797, 0.764], [2.16, 2.16, 0.764], [6.478, 6.478, 0.764], [6.478, 10.797, 0.764], [6.478, 2.16, 0.764], [2.16, 8.638, 2.29], [2.16, 0.0, 2.29], [2.16, 4.319, 2.29], [6.478, 8.638, 2.29], [6.478, 0.0, 2.29], [6.478, 4.319, 2.29], [4.319, 4.319, 3.818], [4.319, 8.638, 3.818], [4.319, 0.0, 3.818], [0.0, 4.319, 3.818], [0.0, 8.638, 3.818], [0.0, 0.0, 3.818], [4.319, 6.478, 5.344], [4.319, 10.797, 5.344], [4.319, 2.16, 5.344], [0.0, 6.478, 5.344], [0.0, 10.797, 5.344], [0.0, 2.16, 5.344], [6.515, 2.278, 6.852], [6.478, 6.49, 6.878], [6.449, 10.744, 6.808], [2.126, 2.135, 6.918], [2.17, 6.449, 6.863], [2.186, 10.811, 6.917], [6.55, 12.961, 8.254], [6.172, 8.656, 8.407], [2.381, 8.618, 8.407], [1.812, 4.317, 8.451], [6.779, 4.378, 8.529], [2.223, 12.966, 8.604], [4.275, 3.958, 9.334], [4.612, 1.152, 9.658], [8.62, 9.021, 9.624], [8.53, 11.943, 9.764], [4.182, 8.622, 10.136], [4.717, 11.103, 10.493], [1.901, 6.475, 10.659], [6.392, 6.627, 10.7], [2.176, 1.811, 11.466], [6.618, 2.702, 11.904], [4.201, 4.844, 11.963], [7.068, 12.583, 12.013], [4.584, 0.49, 12.352], [2.787, 9.17, 12.45], [5.504, 8.849, 12.556], [8.347, 9.959, 12.704], [8.517, 5.94, 12.815], [1.95, 4.547, 12.991], [2.516, 11.904, 13.076], [0.444, 2.717, 13.636], [6.293, 5.214, 13.584], [4.333, 3.105, 13.733], [1.339, 7.548, 14.091], [3.923, 6.739, 14.425], [5.62, 1.108, 14.574], [8.416, 0.114, 14.67], [5.135, 11.02, 14.772], [2.816, 1.322, 15.27], [7.313, 7.598, 15.267], [1.075, 4.745, 15.693], [1.863, 10.054, 15.838], [6.524, 3.687, 15.724], [7.768, 10.727, 15.826], [3.674, 4.428, 16.226], [4.567, 8.765, 16.736], [0.22, 2.043, 17.083], [3.432, 12.536, 17.492], [7.852, 6.121, 17.799], [1.902, 7.132, 17.84], [6.053, 0.48, 17.822], [0.875, 12.711, 18.513], [5.275, 6.21, 18.315], [3.157, 3.093, 18.557], [7.199, 9.661, 18.394], [3.882, 10.232, 19.052], [8.127, 3.452, 19.287], [1.214, 9.434, 19.218], [5.476, 2.582, 20.035], [1.732, 5.347, 20.036], [6.893, 12.144, 20.141], [1.062, 1.138, 21.017], [5.507, 7.821, 20.608], [8.132, 7.217, 20.812], [3.984, 0.34, 21.004], [2.926, 7.527, 21.501], [7.349, 1.412, 22.354], [0.761, 10.945, 21.75], [5.588, 4.772, 21.961], [6.013, 10.145, 22.208], [2.294, 3.637, 22.172], [3.482, 11.103, 22.529], [8.176, 4.554, 22.121], [-0.197, 8.895, 23.407], [4.918, 2.102, 23.24], [8.503, 11.274, 24.85], [3.355, 6.159, 23.993], [5.857, 7.352, 24.757], [1.758, 0.588, 24.165]]}}, {"contact_face": "(100)", "contact_strains_percent": [-3.9, -3.9], "area_angstrom2": 74.6, "formula": "As37In31La25Rh17", "electron_barrier_eV": -0.82, "hole_barrier_eV": 1.07, "interface_energy_J_per_m2": -1.35, "rough_electron_barriers_at_the_semiconductors_upper_and_lower_faces_from_the_field_in_its_middle_eV": [-0.92, -0.73], "k_mesh": [4, 4, 1], "largest_force_eV_per_angstrom": 0.055, "relaxation_settled": true, "thickest_mixed_layer_angstrom": 4.8, "contact_atoms": 42, "contact_atoms_over_3.6_angstrom_from_the_semiconductors": 12, "structure_from_the_learned_potential": {"lattice_angstrom": [[8.638, 0.0, 0.0], [0.0, 8.638, 0.0], [0.409, -5.233, 38.952]], "species": ["La", "La", "Rh", "Rh", "As", "Rh", "As", "La", "La", "La", "La", "As", "As", "In", "Rh", "La", "In", "In", "As", "As", "As", "As", "In", "In", "In", "In", "As", "As", "As", "As", "In", "In", "In", "In", "As", "As", "As", "As", "In", "In", "In", "In", "As", "As", "As", "As", "In", "In", "In", "In", "As", "As", "As", "As", "In", "In", "In", "In", "As", "As", "As", "As", "In", "In", "In", "In", "As", "As", "As", "As", "In", "In", "In", "In", "La", "La", "As", "Rh", "La", "As", "La", "As", "Rh", "As", "Rh", "La", "La", "As", "Rh", "La", "La", "Rh", "La", "La", "Rh", "Rh", "La", "La", "Rh", "La", "La", "Rh", "Rh", "La", "La", "Rh", "La", "La", "Rh", "Rh"], "cartesian_positions_angstrom": [[8.155, 0.724, -16.196], [0.353, 4.411, -16.454], [6.648, 6.578, -15.906], [1.996, 6.577, -15.685], [4.378, 6.503, -14.909], [4.928, 2.106, -14.996], [-0.065, 6.729, -14.239], [2.336, 0.161, -13.749], [6.445, 4.354, -13.629], [6.245, 0.028, -13.382], [2.265, 4.407, -13.47], [0.063, 2.278, -13.281], [4.294, 2.286, -12.622], [4.183, 6.616, -11.623], [8.605, 3.825, -11.118], [0.029, 6.626, -11.036], [2.065, 2.204, -10.943], [6.415, 2.339, -10.845], [2.344, 4.811, -10.258], [6.262, 4.961, -10.28], [6.482, 8.531, -10.013], [2.174, 8.475, -9.974], [8.601, 4.254, -8.485], [4.336, 4.33, -8.429], [4.339, 8.568, -8.386], [-0.007, 0.071, -8.331], [4.32, 6.444, -6.863], [4.323, 2.148, -6.945], [-0.001, 6.435, -6.947], [0.0, 2.205, -6.859], [6.478, 2.16, -5.344], [6.478, 6.478, -5.344], [2.16, 2.16, -5.344], [2.16, 6.478, -5.344], [6.478, 4.319, -3.818], [6.478, 0.0, -3.818], [2.16, 4.319, -3.818], [2.16, 0.0, -3.818], [0.0, 0.0, -2.29], [0.0, 4.319, -2.29], [4.319, 0.0, -2.29], [4.319, 4.319, -2.29], [0.0, 2.16, -0.764], [0.0, 6.478, -0.764], [4.319, 2.16, -0.764], [4.319, 6.478, -0.764], [2.16, 6.478, 0.764], [2.16, 2.16, 0.764], [6.478, 6.478, 0.764], [6.478, 2.16, 0.764], [2.16, 0.0, 2.29], [2.16, 4.319, 2.29], [6.478, 0.0, 2.29], [6.478, 4.319, 2.29], [4.319, 4.319, 3.818], [4.319, 0.0, 3.818], [0.0, 4.319, 3.818], [0.0, 0.0, 3.818], [4.319, 6.478, 5.344], [4.319, 2.16, 5.344], [0.0, 6.478, 5.344], [0.0, 2.16, 5.344], [6.485, 2.152, 6.826], [6.486, 6.534, 6.798], [2.154, 2.086, 6.894], [2.151, 6.484, 6.858], [6.477, 8.618, 8.447], [6.519, 4.393, 8.415], [2.129, 4.331, 8.509], [2.127, 8.557, 8.54], [4.334, 5.209, 9.834], [4.393, 8.165, 10.199], [-0.01, 5.15, 10.002], [8.52, 8.115, 10.183], [6.554, 2.243, 10.498], [2.155, 2.077, 10.741], [4.425, 3.689, 12.05], [8.814, 1.145, 12.33], [2.071, 6.762, 12.386], [-0.012, 3.711, 12.507], [6.321, 6.007, 12.912], [4.48, -0.29, 14.032], [2.138, 0.431, 14.186], [-0.075, 7.907, 14.395], [0.588, 5.439, 14.262], [6.602, 1.895, 14.256], [2.698, 3.034, 14.479], [5.442, 4.652, 15.359], [4.052, 0.942, 16.248], [2.96, 6.461, 16.012], [6.316, 7.492, 16.534], [0.348, 6.806, 16.89], [0.783, 0.912, 16.973], [8.326, 4.24, 16.679], [2.228, 2.991, 17.755], [6.682, 1.671, 17.288], [4.922, 3.531, 18.09], [3.754, 0.132, 18.725], [4.712, 6.203, 19.034], [7.35, 6.152, 19.784], [2.093, 5.475, 19.586], [8.348, 3.502, 19.518], [1.038, -0.697, 19.407], [7.168, 1.081, 20.169], [1.909, 2.181, 20.64], [4.569, 1.464, 21.36], [4.987, 3.932, 21.985], [4.296, -1.212, 21.993], [7.048, 6.878, 22.34], [2.427, 5.304, 22.793]]}, "structure_relaxed_in_r2scan": {"lattice_angstrom": [[8.638, 0.0, 0.0], [0.0, 8.638, 0.0], [0.452, -5.034, 39.297]], "species": ["La", "La", "Rh", "Rh", "As", "Rh", "As", "La", "La", "La", "La", "As", "As", "In", "Rh", "La", "In", "In", "As", "As", "As", "As", "In", "In", "In", "In", "As", "As", "As", "As", "In", "In", "In", "In", "As", "As", "As", "As", "In", "In", "In", "In", "As", "As", "As", "As", "In", "In", "In", "In", "As", "As", "As", "As", "In", "In", "In", "In", "As", "As", "As", "As", "In", "In", "In", "In", "As", "As", "As", "As", "In", "In", "In", "In", "La", "La", "As", "Rh", "La", "As", "La", "As", "Rh", "As", "Rh", "La", "La", "As", "Rh", "La", "La", "Rh", "La", "La", "Rh", "Rh", "La", "La", "Rh", "La", "La", "Rh", "Rh", "La", "La", "Rh", "La", "La", "Rh", "Rh"], "cartesian_positions_angstrom": [[8.198, 0.446, -16.412], [0.234, 4.26, -16.498], [6.692, 6.432, -16.008], [1.987, 6.472, -15.859], [4.374, 6.408, -15.031], [4.82, 1.984, -14.989], [-0.034, 6.627, -14.272], [2.314, 0.184, -13.975], [6.431, 4.338, -13.623], [6.25, 0.034, -13.552], [2.252, 4.335, -13.545], [0.013, 2.246, -13.215], [4.29, 2.278, -12.594], [4.12, 6.713, -11.798], [8.647, 3.809, -11.066], [0.084, 6.707, -11.143], [2.025, 2.137, -10.967], [6.527, 2.285, -10.87], [2.332, 4.864, -10.411], [6.291, 5.007, -10.44], [6.472, 8.508, -9.945], [2.188, 8.465, -9.855], [8.609, 4.277, -8.504], [4.337, 4.404, -8.624], [4.356, 8.627, -8.328], [-0.016, 0.087, -8.287], [4.32, 6.434, -6.868], [4.327, 2.253, -6.949], [-0.004, 6.437, -6.9], [-0.001, 2.231, -6.811], [6.478, 2.16, -5.344], [6.478, 6.478, -5.344], [2.16, 2.16, -5.344], [2.16, 6.478, -5.344], [6.478, 4.319, -3.818], [6.478, 0.0, -3.818], [2.16, 4.319, -3.818], [2.16, 0.0, -3.818], [0.0, 0.0, -2.29], [0.0, 4.319, -2.29], [4.319, 0.0, -2.29], [4.319, 4.319, -2.29], [0.0, 2.16, -0.764], [0.0, 6.478, -0.764], [4.319, 2.16, -0.764], [4.319, 6.478, -0.764], [2.16, 6.478, 0.764], [2.16, 2.16, 0.764], [6.478, 6.478, 0.764], [6.478, 2.16, 0.764], [2.16, 0.0, 2.29], [2.16, 4.319, 2.29], [6.478, 0.0, 2.29], [6.478, 4.319, 2.29], [4.319, 4.319, 3.818], [4.319, 0.0, 3.818], [0.0, 4.319, 3.818], [0.0, 0.0, 3.818], [4.319, 6.478, 5.344], [4.319, 2.16, 5.344], [0.0, 6.478, 5.344], [0.0, 2.16, 5.344], [6.48, 2.143, 6.848], [6.49, 6.516, 6.832], [2.154, 2.095, 6.922], [2.148, 6.468, 6.899], [6.473, 8.621, 8.421], [6.493, 4.359, 8.398], [2.097, 4.306, 8.502], [2.12, 8.572, 8.526], [4.318, 5.215, 9.791], [4.376, 8.155, 10.149], [-0.05, 5.128, 10.009], [8.522, 8.09, 10.164], [6.525, 2.241, 10.587], [2.178, 2.048, 10.911], [4.421, 3.841, 12.078], [8.698, 1.127, 12.255], [2.054, 6.696, 12.454], [0.03, 3.79, 12.493], [6.347, 6.204, 12.886], [4.456, -0.222, 14.05], [2.134, 0.576, 14.112], [-0.093, 8.041, 14.367], [0.582, 5.549, 14.314], [6.613, 1.972, 14.282], [2.722, 3.05, 14.562], [5.512, 4.758, 15.357], [4.007, 0.966, 16.321], [3.051, 6.474, 16.032], [6.427, 7.545, 16.599], [0.436, 6.771, 16.93], [0.841, 0.92, 17.021], [8.358, 4.256, 16.825], [2.251, 3.012, 17.852], [6.669, 1.668, 17.213], [4.94, 3.576, 18.11], [3.778, 0.095, 18.812], [4.752, 6.164, 19.169], [7.315, 6.188, 20.001], [2.114, 5.542, 19.718], [8.498, 3.615, 19.758], [0.925, -0.658, 19.56], [7.26, 1.206, 20.239], [2.022, 2.099, 20.809], [4.709, 1.452, 21.616], [5.023, 3.964, 22.119], [4.345, -1.111, 22.262], [7.116, 6.669, 22.781], [2.528, 5.198, 22.958]]}}], "notes_on_the_results": {"notes": ["in cells 1 and 2 the two interfaces together are rich in the semiconductor's anions, as the search could choose among a face's endings and add atoms; a real contact with fewer to draw on could have another barrier", "in cell 2 part of the thin contact has sheared or left its crystal's sites, and the interface energy includes what that gained", "at electron barriers under 0.11 eV the Fermi level is inside r²SCAN's own conduction band, whose electrons may hold the barrier up", "in all of its cells the two crystals have mixed, so the interface isn't abrupt: the barrier there is that of the mixed layer found, and not of the contact's own crystal and face, and the interface energy includes the heat of that reaction, as far as this thin cell and short search let it go", "the search could add or remove atoms at the chemical potentials given, as if from a reservoir, and the interface energy includes what that gained; had the two crystals been their only source, with pure elements left over, the same cells would give −0.97 J/m², or less if those elements reacted in turn"]}, "run_times": ["structure search with the learned potential PET-MAD, 2 runs (110 to 164 atoms): 1,016 to 1,475 s each on 16 vCPUs (AMD EPYC).", "r²SCAN relaxation in our DFT code (110 atoms): 295 s on 16 vCPUs (AMD EPYC).", "r²SCAN single point in our DFT code (110 atoms): 1,718 s on 16 vCPUs (Intel Xeon).", "structure search with the learned potential PET-MAD (166 atoms): 840 s on 16 vCPUs (Intel Xeon).", "r²SCAN relaxation of a contact's cell in our DFT code (166 atoms): 486 s on 32 vCPUs (Intel Xeon).", "r²SCAN single point of a contact's cell in our DFT code (166 atoms): 643 s on 32 vCPUs (Intel Xeon).", "r²SCAN single point of the bulk semiconductor in our DFT code (2 atoms): 4 s on 16 vCPUs (AMD EPYC).", "r²SCAN single points of the bulk references in our DFT code, 6 runs (1 to 14 atoms): 4 to 50 s each on 8 vCPUs (AMD EPYC, Intel Xeon)."]}